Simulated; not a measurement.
{"series": "Interstitial O at the dislocations of InP", "what_changes": "the dislocation", "about": "These values are gathered from the members' own records, and the series may have further members that aren't given here. A pair of members is compared in the methods that have both. The methods disagree on it if two put it in opposite orders, each by more than any stated margin, and it's otherwise too close to tell if one is within that margin. Signs are counted likewise. A percentage is null where the mean size is within the margin. Agreement between methods doesn't show that they're right.", "quantities": [{"quantity": "the binding energy at the best place found, with the Fermi level at mid-gap unless a note says otherwise, in eV (positive for attraction)", "methods_and_checks": ["Plane-wave PAW DFT, on periodic arrays of dislocations 1 to 4 nm apart. r²SCAN relaxed the structures, and the other methods are single points. This kind of calculation missed its small check against measurements. In Si, r²SCAN binds neutral O 44% and neutral B 90% more strongly than measured, and neutral Au 53% more weakly, though measurements average over sites. A weaker check of sites, mostly against images of nitride alloys, passed with 9 of 10: in eight cases in GaN, AlN and diamond (four from one experiment) r²SCAN puts the solute on the observed side of the core, as its size alone would, and in GaN it picks the dislocation that gathers more Al, but not the one that gathers more Mg. Binding energies in other hosts, and the charge levels, are unchecked."], "members": [{"member": "30° Shockley partial (In core)", "note": "Its Fermi level is 65% of the way up the gap. Its record lists doubts.", "r²SCAN": 0.68, "HSE06": 0.71, "dielectric-dependent r²SCAN hybrid": 0.7}, {"member": "30° Shockley partial (P core)", "r²SCAN": 0.88, "HSE06": 0.87, "dielectric-dependent r²SCAN hybrid": 0.9}, {"member": "90° Shockley partial (In core; double period)", "note": "Its charge is +2 at the core and 0 in the perfect crystal. Its Fermi level is 64% of the way up the gap. Its record lists doubts."}, {"member": "90° Shockley partial (P core; double period)", "r²SCAN": 1.28, "HSE06": 1.3, "dielectric-dependent r²SCAN hybrid": 1.31}, {"member": "perfect 60° dislocation (In core)", "r²SCAN": 1.31, "HSE06": 1.16, "dielectric-dependent r²SCAN hybrid": 1.29}, {"member": "perfect 60° dislocation (P core)", "note": "Its charge is +2 at the core and 0 in the perfect crystal. Its Fermi level is 63% of the way up the gap. Its record lists doubts.", "r²SCAN": 1.38, "HSE06": 1.5, "dielectric-dependent r²SCAN hybrid": 1.33}, {"member": "Lomer edge dislocation (In core)", "note": "Its record lists doubts.", "r²SCAN": 1.23, "HSE06": 1.29, "dielectric-dependent r²SCAN hybrid": 1.27}, {"member": "Lomer edge dislocation (P core)", "note": "Its record lists other doubts.", "r²SCAN": 0.97, "HSE06": 0.99, "dielectric-dependent r²SCAN hybrid": 1.0}, {"member": "perfect screw dislocation (glide set)", "r²SCAN": 1.24, "HSE06": 1.17, "dielectric-dependent r²SCAN hybrid": 1.22}]}]}